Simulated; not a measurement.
{"formula": "CsTlSO4", "space_group": "Cmcm", "property": "Bader charges", "method": {"name": "r²SCAN, with Bader's analysis of the density", "program": "our DFT code", "known_error": "In our tests on over 100 crystals, our DFT code's and VASP's mean charges of an element differed by 0.01 e in the median, and by about 0.3 e at most, in perchlorates, where our DFT code's match a calculation with all the electrons."}, "notes": ["A Bader charge is not an oxidation state: in a salt it's usually smaller, and in an alloy it also counts how the atoms share the space.", "Our own script averages the atoms' charges, and gives any maximum of the density on a bond between two like atoms of a non-metal or metalloid to those atoms.", "The values leave out spin–orbit coupling.", "The remaining notes are on the crystal's structure and ground state.", "The gap in r²SCAN is typically 20 to 30% too narrow, by our tests.", "With spin–orbit coupling a gap in r²SCAN is usually too narrow, so it needn't be nearer the real one than the gap without."], "structure": {"cell": {"a": 6.142, "b": 10.773, "c": 8.354}, "sites": [["Cs", "4c", 0, 0.3222, 0.25], ["Tl", "4a", 0, 0, 0], ["S", "4c", 0, 0.6648, 0.25], ["O", "8f", 0, 0.2557, 0.6054], ["O", "8g", 0.198, 0.5841, 0.25]], "relaxed_in": "r²SCAN", "starting_structure": "a calculated one from the Alexandria database"}, "values": {"mean_charges_e": {"Cs": 0.89, "Tl": 0.86, "S": 4.02, "O": -1.44}, "mean_basin_volumes_Å3": {"Cs": 34.0, "Tl": 31.6, "S": 3.6, "O": 17.0}}, "ground_state": {"method": "r²SCAN", "program": "our DFT code", "energy_above_hull_meV_per_atom": 33, "magnetic_order": "none"}, "run_times": {"this_property": ["Our DFT code, r²SCAN single point with Bader charges (14 atoms, 144 k-points): 34 s on 4 vCPUs (Intel Xeon)."]}}